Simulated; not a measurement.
{"formula": "Ti6SnBi2", "space_group": "P-62m", "property": "Mössbauer parameters", "of": {"nucleus": "119Sn"}, "method": {"name": "r²SCAN", "program": "dft", "known_error": "In our tests its isomer shifts missed 27 measured ones by 0.12 mm/s on average, and its splittings were typically a quarter off, and too large for tin(II)."}, "notes": ["The parameters are for atoms at rest. Velocities are for the γ ray of 23.87 keV. The splitting has the sign of eQVzz, for the excited level's tabulated quadrupole moment Q of −132 mb (Stone, IAEA, INDC(NDS)-0833, 2021).", "The isomer shift is against CaSnO₃ or SnO₂, from the density at the nucleus by a straight line that is fitted to the measured shifts of 27 sites. How well it ranks similar crystals hasn't been tested.", "Spin–orbit coupling is left out, which can move the gradients at and beside Sn and Bi. In our tests it moved some heavy elements' by next to nothing, and Bi's in Bi₂Se₃ by over half."], "structure": {"cell": {"a": 7.278, "c": 3.89}, "sites": [["Ti", "3f", 0.397, 0, 0], ["Ti", "3g", 0.7521, 0, 0.5], ["Sn", "1a", 0, 0, 0], ["Bi", "2d", "1/3", "2/3", 0.5]], "relaxed_in": "r²SCAN", "starting_structure": "a calculated one from the Alexandria database"}, "values": {"sites": {"Sn": {"isomer_shift_mm_per_s": 1.72, "quadrupole_splitting_mm_per_s": 0.77, "Vzz_1e21_V_per_m2": -9.31, "asymmetry": 0, "Vzz_axis": "along c"}}}, "ground_state": {"method": "r²SCAN", "program": "dft", "energy_above_hull_meV_per_atom": 99, "magnetic_order": "none"}, "notes_on_the_results": {"notes": ["By Löwdin's projections, Sn's valence shell holds 1.35 s and 3.42 p electrons, of which the p orbital along the axis of Vzz holds 1.11 electrons, and the two across it 1.15 each on average. These counts move charge from anions to cations, so they compare only between sites with like neighbours, and to about 0.03 electron. In our tests an imbalance of under 0.2 electron followed the gradient poorly. In a few test crystals an s electron was worth about +3.6 mm/s of shift, and a p electron −0.4."]}, "run_times": {"this_property": ["r²SCAN single point with electric field gradients (9 atoms, 2,541 k-points): 13 s on 16 vCPUs (AMD EPYC).", "r²SCAN single point with electric field gradients (9 atoms, 1,296 k-points): 40 s on 4 vCPUs (Intel Xeon).", "r²SCAN single point (9 atoms, 637 k-points): 45 s on 4 vCPUs (Intel Xeon).", "Together these used 9.1 vCPU-minutes."]}}